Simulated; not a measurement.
{"formula": "TlMnVS3", "space_group": "Cmcm", "property": "band gap", "method": {"name": "HSE06, without phonons or spin–orbit coupling, but for the values that name the coupling", "program": "dft", "known_error": "In our tests on 44 magnetic insulators of 3d metals, HSE06 missed the measured gap, mostly an edge of absorption, by 0.7 eV on average, and was usually too wide."}, "notes": ["Whether the gap is direct is judged in the zone of the magnetic cell, which is twice as large as the crystal's primitive cell and folds its bands.", "HSE06 can open a false gap in a magnetic chalcogenide, pnictide or intermetallic compound of V, Cr, Fe, Co or Ni that is really a metal, or make a real gap far too wide: in one of our tests three times the measured one.", "That is with the moments along c, and is only an estimate, since a magnet's band edges may be other states in the two methods.", "The remaining notes are on the crystal's structure and ground state.", "r²SCAN can choose the wrong magnetic order, or give one to a crystal that really has none."], "caution": "The crystal's structure or ground state is in some doubt; see the notes after the results.", "structure": {"cell": {"a": 3.677, "b": 14.389, "c": 9.567}, "sites": [["Tl", "4c", 0, 0.2547, 0.25], ["Mn", "4c", 0, 0.538, 0.25], ["V", "4a", 0, 0, 0], ["S", "4c", 0, 0.9402, 0.25], ["S", "8f", 0, 0.3849, 0.542]], "relaxed_in": "r²SCAN", "starting_structure": "a calculated one from the Alexandria database"}, "values": {"band_gap_eV": 1.4, "gap_type": "direct", "least_direct_gap_eV": 1.4, "band_gap_with_spin_orbit_eV": 1.39}, "ground_state": {"method": "r²SCAN", "program": "dft", "energy_above_hull_meV_per_atom": 69, "band_gap_eV": 0.33, "band_gap_with_spin_orbit_eV": 0.32, "magnetic_order": "antiferromagnetic"}, "notes_on_the_results": {"notes": ["The gap with spin–orbit coupling is HSE06's, less the 0.01 eV that the coupling takes from the gap in r²SCAN on this structure.", "The coupling changes the ground state's gap by at most a third, and on average narrows its direct gaps by under a third of the least one, so the bands are taken not to be inverted by it.", "The remaining notes are on the crystal's structure and ground state.", "In its magnetic order, a distortion strains the crystal by up to 0.8% and shifts atoms by up to 0.04 Å, which is averaged out in the structure that is given."]}, "run_times": {"this_property": ["HSE06 single point with band energies (24 atoms, 18 k-points, bands at 9 k-points, spin-polarised): 57 s on 32 vCPUs (AMD EPYC)."]}}